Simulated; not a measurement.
{"subject": "A step of wet etching: the Ge–Si bond of Ge(OH)F₂–SiH₃, attacked in water by HF₂⁻, with 3 further water molecules", "context": "The cluster is a free molecule that stands for one site of SiGe, with no lattice to hold it. The etchant is met in buffered and dilute HF. Clusters and etchants are crossed systematically, so this needn't be a workable etch, and one step's rate isn't a film's etch rate.", "cluster_smiles": "[OH][Ge:1]([F])([F])[SiH3:2]", "etchant_smiles": "[F-:3].F", "numbered_atoms": "1 is the centre, 2 leaves it, and 3 or an atom like it attacks. Protons on N, O, S and halogens are free to move, so the names are of the starting forms.", "total_charge": -1, "method": {"search": "A learned potential (OrbMol-v2), with a correction for the solvent that we fitted to DFT, searched at random for the complexes, intermediates and saddles, with protons passing directly or by way of the other molecules. It kept only paths on which the named etchant breaks the named bond, though a water may bind the centre too, and which leave the cluster's other bonds whole. So an attack by another of the molecules, on another bond or on a capping group may be faster. Most of that search ran on a quicker network that we taught to copy the potential, which then refined the lowest. All structures are closed shells, so no path by way of radicals, or of the solid's own electrons and holes, was searched.", "structures_and_vibrations": "B3LYP-D4 in PySCF, in a C-PCM continuum of water with SMD's radii (but at least 2 Å for metals), then converged the lowest candidates, followed each saddle downhill to both its ends by relaxations in short steps, and gave the vibrations, by differences of its forces. Its basis is def2-SVP on H to F, and def2-TZVP on heavier atoms without the main groups' f functions, with diffuse functions on N, chalcogens and halogens. Every structure, vibration and energy here is from DFT or beyond. ", "energies": "Final energies are single points by PySCF, in the def2-TZVPD basis with density fitting, in SMD's continuum of water at 25 °C, with SMD18's radii for Br and I and at least 2 Å for each metal. Elements past Kr have def2's scalar-relativistic core potentials, and there is no other relativity, no spin–orbit coupling and no counterpoise correction. The second continuum is C-PCM, with 1.2 times the van der Waals radii (1.32 Å for H, and at least 2.4 Å for metals) and no surface tensions. The values in a vacuum are on the same structures. There most ions with two or more negative charges don't bind their last electrons, which only the basis holds in. CCSD(T) is a composite estimate of its basis limit in a vacuum, with ωB97M-V's solvation energy added: Hartree–Fock in quadruple zeta, MP2's correlation extrapolated from triple and quadruple zeta (both by PySCF), and Psi4's DLPNO-CCSD(T) less its local MP2 in triple zeta, with its normal cut-offs, but for a tight one on pairs and looser ones on triples. The bases are jun-cc-pV(n+d)Z for H, B to F and Al to Cl, cc-pwCVnZ for the d block, and aug-cc-pwCVnZ less its highest diffuse shell for the heavier p block, with core potentials from Cu on. The d block's outer cores and the heavier p block's d shells are correlated, and other cores are frozen. On 14 small reactions of ours, the local approximation was 0.014 eV (0.6% of their mean size) from canonical CCSD(T) on average, and at most 0.04 eV (3%), and bound every complex a little too weakly.", "charges_and_bond_orders": "Charges, Wiberg's bond orders (both in intrinsic atomic orbitals) and frontier levels are ωB97M-V's in SMD. Atoms are numbered by their lines in that point's own structure, and angles are in degrees.", "free_energies": "A free energy adds to each method's energy the zero-point and thermal terms of a rigid rotor and harmonic oscillator, with Grimme's free-rotor entropy for soft modes, at 1 mol/L. Each state is the lowest arrangement that was found for it, with no symmetry number or entropy of conformers, so values are for one bond. Changes of conformer and of hydrogen bonds, the moves of protons away from an intermediate's centre or within the reactants' and products' complexes, and a metal's uptake of water are all taken to be fast.", "barriers_and_rates": "The barrier is the largest rise in free energy along the path, from the separate reactants, their complex, or any intermediate that is reached before that rise's top. B3LYP-D4, with estimated thermal terms, judges which minima off the path are so reached. But where such a minimum seemed deep enough to raise the barrier, and its way in lay within about 30 kJ/mol of that top, ωB97M-V at 25 °C settles it for all methods. Every method's barrier is along the path that is lowest by ωB97M-V, which needn't be its own lowest. Rates are Eyring's, with no tunnelling or recrossing. The continuum is that of pure water at 25 °C at every temperature, which is a rough stand-in for a hot or concentrated bath, and its own entropy is counted in the energy. Bringing molecules together costs a gas's entropy here, so a barrier from the separate reactants probably grows too fast with temperature, by roughly 15 kJ/mol in 100 K, and these rates give no reliable activation energy."}, "known_errors": "These calculations missed their check against measurements, in every method. On 31 measured rates of molecules in water, ωB97M-V's barriers are 13 kJ/mol (17%) off on average, which is over a hundredfold in rate. It orders 49 of 53 clearly different pairs of molecules' rates rightly, but its differences are about as far off as the measured ones are large. Against 19 etch rates of Si, Ge and their compounds, each taken as one site's barrier, it's 27 kJ/mol (30%) off, and orders only 16 of 21 clear pairs rightly, so it doesn't predict selectivities. Its 22 activation energies are 30 kJ/mol (51%) too low on average. No molecule tested an oxidation, fluoride's attack on Si, or any bond of Si or Ge but Si–O, and nothing tested HfO₂, ZrO₂, a low-k film or any III–V compound but AlN. For bonds of Ge, ωB97M-V rightly makes SiGe slower than Si in TMAH, but with a barrier 40 kJ/mol (46%) too high. That of Ge in H₂O₂ is 57 (83%) too high, which wrongly makes it slower than Si there, though it really etches far faster. In our own tests, three new searches in place of the one, with an earlier and less thorough way of following them up, moved 102 barriers by 4 kJ/mol (6%) on average, 13 of them by over 10, and by at most 26. Converging and vibrating the structures again in a triple-zeta basis on every atom moved 21 smaller cases' barriers by 1.2 kJ/mol (1.4%) on average, and by at most 4. The forces leave out the grid's response. Adding it, on a finer grid, moved 34 structures' free energies by 0.3 kJ/mol on average (0.4% of a typical barrier), and by at most 3.", "separate_reactants": {"about": "The zero of every level is the cluster alone at 1 mol/L, and the etchant together with its waters at 1 mol/L, each in the continuum. The etchant's waters are arranged as in a further search, for forms with fewer hydrogen bonds, whose softer vibrations lower the free energy. ", "cluster": {"centre": "Ge2", "centre's_charge": 1.45, "centre's_neighbours": [{"atoms": "Ge2–Si5", "group": "SiH₃, which leaves", "length_ang": 2.403, "bond_order": 0.9, "charge": 0.47}, {"atoms": "Ge2–O1", "group": "OH", "length_ang": 1.777, "bond_order": 0.81, "charge": -0.86, "hydrogen_bonds_accepted": 0, "angle_from_the_leaving_atom": 124}, {"atoms": "Ge2–F3", "group": "F", "length_ang": 1.781, "bond_order": 0.61, "charge": -0.59, "hydrogen_bonds_accepted": 0, "angle_from_the_leaving_atom": 113}, {"atoms": "Ge2–F4", "group": "F", "length_ang": 1.774, "bond_order": 0.63, "charge": -0.58, "hydrogen_bonds_accepted": 0, "angle_from_the_leaving_atom": 114}], "highest_filled_eV": -11.091, "lowest_empty_eV": 0.636, "imaginary_modes_counted_as_real_per_cm": ["46i"]}, "etchant_with_its_waters": {"molecules": "HF₂⁻ + 3 H₂O", "highest_filled_eV": -11.33, "imaginary_modes_counted_as_real_per_cm": ["52i"]}}, "mechanism": "associative: the centre takes a new group, and the bond breaks afterwards", "lowest_path_found": [{"point": "the reactants' complex", "molecules": "GeSiH₄OF₂ + HF₂⁻ + 3 H₂O", "free_energy_at_25_C_kJ_per_mol": {"ωB97M-V": 27.2, "PBE0-D3(BJ)": 28.7, "r²SCAN-D4": 20.0, "LC-ωPBE-D3(BJ)": 35.2, "ωB97M-V in C-PCM": 18.6}, "energy_without_thermal_terms_by_ωB97M-V_kJ_per_mol": -49.3, "centre": "Ge2", "centre's_charge": 1.4, "centre's_neighbours": [{"atoms": "Ge2–Si5", "group": "SiH₃, which leaves", "length_ang": 2.389, "bond_order": 0.91, "charge": 0.47}, {"atoms": "Ge2–O1", "group": "OH", "length_ang": 1.777, "bond_order": 0.81, "charge": -0.85, "hydrogen_bonds_accepted": 1, "angle_from_the_leaving_atom": 127}, {"atoms": "Ge2–F3", "group": "F", "length_ang": 1.802, "bond_order": 0.58, "charge": -0.61, "hydrogen_bonds_accepted": 0, "angle_from_the_leaving_atom": 108}, {"atoms": "Ge2–F4", "group": "F", "length_ang": 1.795, "bond_order": 0.59, "charge": -0.57, "hydrogen_bonds_accepted": 1, "angle_from_the_leaving_atom": 116}]}, {"point": "held point 1", "what": "No lower saddle was found for this part, in which Ge2–F6 forms. In its place this is the structure relaxed with Ge2–F6 held apart, from which DFT falls to the bonded side when it's let go.", "force_left_on_that_bond_eV_per_ang": 0.06, "free_energy_at_25_C_kJ_per_mol": {"ωB97M-V": 36.7, "PBE0-D3(BJ)": 33.9, "r²SCAN-D4": 26.1, "LC-ωPBE-D3(BJ)": 41.9, "ωB97M-V in C-PCM": 29.9}, "energy_without_thermal_terms_by_ωB97M-V_kJ_per_mol": -42.1, "centre": "Ge2", "centre's_charge": 1.43, "centre's_neighbours": [{"atoms": "Ge2–Si5", "group": "SiH₃, which leaves", "length_ang": 2.401, "bond_order": 0.9, "charge": 0.46}, {"atoms": "Ge2–O1", "group": "OH", "length_ang": 1.771, "bond_order": 0.81, "charge": -0.86, "hydrogen_bonds_accepted": 1, "angle_from_the_leaving_atom": 124}, {"atoms": "Ge2–F3", "group": "F", "length_ang": 1.784, "bond_order": 0.61, "charge": -0.59, "hydrogen_bonds_accepted": 0, "angle_from_the_leaving_atom": 113}, {"atoms": "Ge2–F4", "group": "F", "length_ang": 1.78, "bond_order": 0.62, "charge": -0.59, "hydrogen_bonds_accepted": 0, "angle_from_the_leaving_atom": 112}, {"atoms": "Ge2–F6", "group": "F", "length_ang": 3.368, "bond_order": 0, "charge": -0.64, "hydrogen_bonds_accepted": 2, "angle_from_the_leaving_atom": 63}]}, {"point": "intermediate 1", "what": "an adduct", "molecules": "GeSiH₄OF₃⁻ + HF + 3 H₂O", "free_energy_at_25_C_kJ_per_mol": {"ωB97M-V": 7.5, "PBE0-D3(BJ)": 9.5, "r²SCAN-D4": -3.8, "LC-ωPBE-D3(BJ)": 14.6, "ωB97M-V in C-PCM": 0.6}, "energy_without_thermal_terms_by_ωB97M-V_kJ_per_mol": -72.6, "centre": "Ge2", "centre's_charge": 1.41, "centre's_neighbours": [{"atoms": "Ge2–Si5", "group": "SiH₃, which leaves", "length_ang": 2.39, "bond_order": 0.91, "charge": 0.43}, {"atoms": "Ge2–O1", "group": "OH", "length_ang": 1.815, "bond_order": 0.72, "charge": -0.83, "hydrogen_bonds_accepted": 1, "angle_from_the_leaving_atom": 128}, {"atoms": "Ge2–F3", "group": "F", "length_ang": 1.901, "bond_order": 0.45, "charge": -0.62, "hydrogen_bonds_accepted": 1, "angle_from_the_leaving_atom": 96}, {"atoms": "Ge2–F4", "group": "F", "length_ang": 1.795, "bond_order": 0.59, "charge": -0.6, "hydrogen_bonds_accepted": 0, "angle_from_the_leaving_atom": 122}, {"atoms": "Ge2–F6", "group": "F", "length_ang": 1.923, "bond_order": 0.43, "charge": -0.64, "hydrogen_bonds_accepted": 1, "angle_from_the_leaving_atom": 91}]}, {"point": "saddle 1", "what": "Between the two ends of its descents, Ge2–F7 forms and H20 moves from F7 to O8.", "unstable_mode_per_cm": "86i", "that_mode_mostly_changes": ["Ge2–F7", "F7–H20"], "free_energy_at_25_C_kJ_per_mol": {"ωB97M-V": 44.7, "PBE0-D3(BJ)": 51.3, "r²SCAN-D4": 28.9, "LC-ωPBE-D3(BJ)": 56.3, "ωB97M-V in C-PCM": 44.8}, "energy_without_thermal_terms_by_ωB97M-V_kJ_per_mol": -40.5, "note": "By ωB97M-V, with the thermal terms, it lies under a neighbouring minimum, and so is no barrier from that side.", "centre": "Ge2", "centre's_charge": 1.43, "centre's_neighbours": [{"atoms": "Ge2–Si5", "group": "SiH₃, which leaves", "length_ang": 2.391, "bond_order": 0.89, "charge": 0.39}, {"atoms": "Ge2–O1", "group": "OH", "length_ang": 1.851, "bond_order": 0.65, "charge": -0.93, "hydrogen_bonds_accepted": 0, "angle_from_the_leaving_atom": 108}, {"atoms": "Ge2–F3", "group": "F", "length_ang": 1.881, "bond_order": 0.47, "charge": -0.66, "hydrogen_bonds_accepted": 0, "angle_from_the_leaving_atom": 96}, {"atoms": "Ge2–F4", "group": "F", "length_ang": 1.933, "bond_order": 0.41, "charge": -0.63, "hydrogen_bonds_accepted": 1, "angle_from_the_leaving_atom": 91}, {"atoms": "Ge2–F6", "group": "F", "length_ang": 1.849, "bond_order": 0.51, "charge": -0.58, "hydrogen_bonds_accepted": 1, "angle_from_the_leaving_atom": 157}, {"atoms": "Ge2–F7", "group": "F", "length_ang": 2.234, "bond_order": 0.23, "charge": -0.62, "hydrogen_bonds_accepted": 1, "angle_from_the_leaving_atom": 78}], "other_changing_bonds": [{"atoms": "F7–H20", "length_ang": 1.306, "bond_order": 0.27}, {"atoms": "O8–H20", "length_ang": 1.085, "bond_order": 0.56}]}, {"point": "intermediate 2", "what": "an adduct", "molecules": "GeSiH₄OF₄²⁻ + H₃O⁺ + 2 H₂O", "free_energy_at_25_C_kJ_per_mol": {"ωB97M-V": 44.8, "PBE0-D3(BJ)": 51.4, "r²SCAN-D4": 28.1, "LC-ωPBE-D3(BJ)": 56.7, "ωB97M-V in C-PCM": 47.1}, "energy_without_thermal_terms_by_ωB97M-V_kJ_per_mol": -42.3, "centre": "Ge2", "centre's_charge": 1.43, "centre's_neighbours": [{"atoms": "Ge2–Si5", "group": "SiH₃, which leaves", "length_ang": 2.405, "bond_order": 0.88, "charge": 0.35}, {"atoms": "Ge2–O1", "group": "OH", "length_ang": 1.875, "bond_order": 0.63, "charge": -0.94, "hydrogen_bonds_accepted": 0, "angle_from_the_leaving_atom": 98}, {"atoms": "Ge2–F3", "group": "F", "length_ang": 1.871, "bond_order": 0.48, "charge": -0.66, "hydrogen_bonds_accepted": 0, "angle_from_the_leaving_atom": 98}, {"atoms": "Ge2–F4", "group": "F", "length_ang": 2.003, "bond_order": 0.35, "charge": -0.61, "hydrogen_bonds_accepted": 1, "angle_from_the_leaving_atom": 89}, {"atoms": "Ge2–F6", "group": "F", "length_ang": 1.881, "bond_order": 0.47, "charge": -0.6, "hydrogen_bonds_accepted": 1, "angle_from_the_leaving_atom": 171}, {"atoms": "Ge2–F7", "group": "F", "length_ang": 1.952, "bond_order": 0.4, "charge": -0.63, "hydrogen_bonds_accepted": 1, "angle_from_the_leaving_atom": 89}]}, {"point": "saddle 2", "what": "Between the two ends of its descents, Ge2–Si5 breaks and H16 moves from O8 to Si5.", "unstable_mode_per_cm": "844i", "that_mode_mostly_changes": ["O8–H16", "Si5–H16"], "free_energy_at_25_C_kJ_per_mol": {"ωB97M-V": 156.9, "PBE0-D3(BJ)": 153.2, "r²SCAN-D4": 126.0, "LC-ωPBE-D3(BJ)": 170.7, "ωB97M-V in C-PCM": 145.9}, "energy_without_thermal_terms_by_ωB97M-V_kJ_per_mol": 84.7, "centre": "Ge2", "centre's_charge": 1.82, "centre's_neighbours": [{"atoms": "Ge2–Si5", "group": "SiH₃, which leaves", "length_ang": 3.218, "bond_order": 0.18, "charge": -0.01}, {"atoms": "Ge2–O1", "group": "OH", "length_ang": 1.819, "bond_order": 0.69, "charge": -0.84, "hydrogen_bonds_accepted": 1, "angle_from_the_leaving_atom": 83}, {"atoms": "Ge2–F3", "group": "F", "length_ang": 1.818, "bond_order": 0.53, "charge": -0.61, "hydrogen_bonds_accepted": 0, "angle_from_the_leaving_atom": 72}, {"atoms": "Ge2–F4", "group": "F", "length_ang": 1.801, "bond_order": 0.57, "charge": -0.59, "hydrogen_bonds_accepted": 0, "angle_from_the_leaving_atom": 80}, {"atoms": "Ge2–F6", "group": "F", "length_ang": 1.846, "bond_order": 0.5, "charge": -0.59, "hydrogen_bonds_accepted": 1, "angle_from_the_leaving_atom": 100}, {"atoms": "Ge2–F7", "group": "F", "length_ang": 1.787, "bond_order": 0.57, "charge": -0.61, "hydrogen_bonds_accepted": 0, "angle_from_the_leaving_atom": 166}], "other_changing_bonds": [{"atoms": "Si5–H16", "length_ang": 1.93, "bond_order": 0.43}, {"atoms": "O8–H16", "length_ang": 1.169, "bond_order": 0.46}]}, {"point": "the products' complex", "molecules": "GeHOF₄⁻ + SiH₄ + 3 H₂O", "free_energy_at_25_C_kJ_per_mol": {"ωB97M-V": -22.3, "PBE0-D3(BJ)": -4.0, "r²SCAN-D4": -27.4, "LC-ωPBE-D3(BJ)": -10.9, "ωB97M-V in C-PCM": -32.9}, "energy_without_thermal_terms_by_ωB97M-V_kJ_per_mol": -93.8, "centre": "Ge2", "centre's_charge": 1.9, "centre's_neighbours": [{"atoms": "Ge2–Si5", "group": "SiH₄, which leaves", "length_ang": 4.283, "bond_order": 0, "charge": 0.57}, {"atoms": "Ge2–O1", "group": "OH", "length_ang": 1.775, "bond_order": 0.76, "charge": -0.86, "hydrogen_bonds_accepted": 1}, {"atoms": "Ge2–F3", "group": "F", "length_ang": 1.78, "bond_order": 0.6, "charge": -0.59, "hydrogen_bonds_accepted": 0}, {"atoms": "Ge2–F4", "group": "F", "length_ang": 1.825, "bond_order": 0.53, "charge": -0.63, "hydrogen_bonds_accepted": 0}, {"atoms": "Ge2–F6", "group": "F", "length_ang": 1.82, "bond_order": 0.53, "charge": -0.63, "hydrogen_bonds_accepted": 0}, {"atoms": "Ge2–F7", "group": "F", "length_ang": 1.78, "bond_order": 0.59, "charge": -0.58, "hydrogen_bonds_accepted": 0}]}], "barrier": {"at_25_C_kJ_per_mol": {"ωB97M-V": 156.9, "PBE0-D3(BJ)": 153.2, "r²SCAN-D4": 129.8, "LC-ωPBE-D3(BJ)": 170.7, "ωB97M-V in C-PCM": 150.1}, "range_over_the_methods_kJ_per_mol": 40.9, "that_range_as_percent_of_ωB97M-V's_barrier": 26, "by_ωB97M-V_it_runs": "from the separate reactants to saddle 2", "its_parts_by_ωB97M-V_kJ_per_mol": {"energy_in_a_vacuum": 28.4, "the_continuum": 56.3, "zero_point_energy": 5.0, "thermal_enthalpy": -8.2, "minus_T_times_entropy": 75.4}, "the_same_rise_by_the_structures'_B3LYP-D4_kJ_per_mol": 183.2}, "rates": [{"celsius": 25, "barrier_by_ωB97M-V_kJ_per_mol": 156.9, "log10_of_the_rate_per_second_with_1_mol_per_L_of_etchant": {"ωB97M-V": -14.7, "PBE0-D3(BJ)": -14.0, "r²SCAN-D4": -10.0, "LC-ωPBE-D3(BJ)": -17.1, "ωB97M-V in C-PCM": -13.5}, "log10_of_the_dilute_rate_constant_from_the_separate_reactants_by_ωB97M-V_L_per_mol_s": -14.7}, {"celsius": 80, "barrier_by_ωB97M-V_kJ_per_mol": 169.7, "log10_of_the_rate_per_second_with_1_mol_per_L_of_etchant": {"ωB97M-V": -12.2, "PBE0-D3(BJ)": -11.7, "r²SCAN-D4": -7.7, "LC-ωPBE-D3(BJ)": -14.3, "ωB97M-V in C-PCM": -10.6}}], "another_path": {"mechanism": "associative: the centre takes a new group, and the bond breaks afterwards", "points": ["the reactants' complex", "held point 1", "intermediate 1", {"point": "saddle 3", "what": "Between the two ends of its descents, Ge2–F7 forms, H11 moves from O8 to O1 and H21 moves from F7 to O8.", "unstable_mode_per_cm": "86i", "that_mode_mostly_changes": ["Ge2–F7", "F7–H21", "O1–H11"], "free_energy_at_25_C_kJ_per_mol": {"ωB97M-V": 54.8, "PBE0-D3(BJ)": 61.1, "r²SCAN-D4": 37.0, "LC-ωPBE-D3(BJ)": 66.6, "ωB97M-V in C-PCM": 48.4}, "energy_without_thermal_terms_by_ωB97M-V_kJ_per_mol": -37.0, "centre": "Ge2", "centre's_charge": 1.41, "centre's_neighbours": [{"atoms": "Ge2–Si5", "group": "SiH₃, which leaves", "length_ang": 2.388, "bond_order": 0.9, "charge": 0.41}, {"atoms": "Ge2–O1", "group": "OH", "length_ang": 1.873, "bond_order": 0.62, "charge": -0.81, "hydrogen_bonds_accepted": 1, "angle_from_the_leaving_atom": 164}, {"atoms": "Ge2–F3", "group": "F", "length_ang": 1.87, "bond_order": 0.48, "charge": -0.66, "hydrogen_bonds_accepted": 0, "angle_from_the_leaving_atom": 97}, {"atoms": "Ge2–F4", "group": "F", "length_ang": 1.955, "bond_order": 0.4, "charge": -0.65, "hydrogen_bonds_accepted": 1, "angle_from_the_leaving_atom": 91}, {"atoms": "Ge2–F6", "group": "F", "length_ang": 1.849, "bond_order": 0.51, "charge": -0.65, "hydrogen_bonds_accepted": 0, "angle_from_the_leaving_atom": 102}, {"atoms": "Ge2–F7", "group": "F", "length_ang": 2.223, "bond_order": 0.24, "charge": -0.64, "hydrogen_bonds_accepted": 2, "angle_from_the_leaving_atom": 80}], "other_changing_bonds": [{"atoms": "O1–H11", "length_ang": 1.484, "bond_order": 0.22}, {"atoms": "F7–H21", "length_ang": 1.488, "bond_order": 0.17}, {"atoms": "O8–H11", "length_ang": 1.049, "bond_order": 0.61}, {"atoms": "O8–H21", "length_ang": 1.026, "bond_order": 0.65}]}, {"point": "intermediate 3", "what": "an adduct", "molecules": "GeSiH₅OF₄⁻ + 3 H₂O", "free_energy_at_25_C_kJ_per_mol": {"ωB97M-V": 6.6, "PBE0-D3(BJ)": 18.0, "r²SCAN-D4": -2.1, "LC-ωPBE-D3(BJ)": 21.0, "ωB97M-V in C-PCM": -4.1}, "energy_without_thermal_terms_by_ωB97M-V_kJ_per_mol": -78.1, "centre": "Ge2", "centre's_charge": 1.45, "centre's_neighbours": [{"atoms": "Ge2–Si5", "group": "SiH₃, which leaves", "length_ang": 2.397, "bond_order": 0.89, "charge": 0.38}, {"atoms": "Ge2–O1", "group": "OH₂", "length_ang": 2.192, "bond_order": 0.3, "charge": -0.73, "hydrogen_bonds_accepted": 0, "angle_from_the_leaving_atom": 86}, {"atoms": "Ge2–F3", "group": "F", "length_ang": 1.844, "bond_order": 0.51, "charge": -0.64, "hydrogen_bonds_accepted": 0, "angle_from_the_leaving_atom": 100}, {"atoms": "Ge2–F4", "group": "F", "length_ang": 1.902, "bond_order": 0.45, "charge": -0.62, "hydrogen_bonds_accepted": 1, "angle_from_the_leaving_atom": 95}, {"atoms": "Ge2–F6", "group": "F", "length_ang": 1.918, "bond_order": 0.43, "charge": -0.63, "hydrogen_bonds_accepted": 1, "angle_from_the_leaving_atom": 92}, {"atoms": "Ge2–F7", "group": "F", "length_ang": 1.816, "bond_order": 0.55, "charge": -0.61, "hydrogen_bonds_accepted": 0, "angle_from_the_leaving_atom": 169}]}, {"point": "saddle 4", "what": "Between the two ends of its descents, Ge2–Si5 breaks and H20 moves from O1 to O8.", "unstable_mode_per_cm": "104i", "that_mode_mostly_changes": ["Ge2–Si5"], "free_energy_at_25_C_kJ_per_mol": {"ωB97M-V": 165.0, "PBE0-D3(BJ)": 164.5, "r²SCAN-D4": 145.4, "LC-ωPBE-D3(BJ)": 184.8, "ωB97M-V in C-PCM": 162.6}, "energy_without_thermal_terms_by_ωB97M-V_kJ_per_mol": 86.0, "centre": "Ge2", "centre's_charge": 1.87, "centre's_neighbours": [{"atoms": "Ge2–Si5", "group": "SiH₃, which leaves", "length_ang": 3.613, "bond_order": 0.08, "charge": -0.26}, {"atoms": "Ge2–O1", "group": "OH", "length_ang": 1.804, "bond_order": 0.7, "charge": -0.84, "hydrogen_bonds_accepted": 1, "angle_from_the_leaving_atom": 64}, {"atoms": "Ge2–F3", "group": "F", "length_ang": 1.849, "bond_order": 0.5, "charge": -0.6, "hydrogen_bonds_accepted": 1, "angle_from_the_leaving_atom": 87}, {"atoms": "Ge2–F4", "group": "F", "length_ang": 1.818, "bond_order": 0.54, "charge": -0.62, "hydrogen_bonds_accepted": 0, "angle_from_the_leaving_atom": 94}, {"atoms": "Ge2–F6", "group": "F", "length_ang": 1.78, "bond_order": 0.61, "charge": -0.57, "hydrogen_bonds_accepted": 0, "angle_from_the_leaving_atom": 75}, {"atoms": "Ge2–F7", "group": "F", "length_ang": 1.788, "bond_order": 0.58, "charge": -0.57, "hydrogen_bonds_accepted": 1, "angle_from_the_leaving_atom": 172}], "other_changing_bonds": [{"atoms": "O1–H20", "length_ang": 1.546, "bond_order": 0.18}, {"atoms": "O8–H20", "length_ang": 1.028, "bond_order": 0.65}]}, {"point": "intermediate 4", "what": "an intermediate with the bond broken and a new group on the centre", "molecules": "GeHOF₄⁻ + SiH₃⁻ + H₃O⁺ + 2 H₂O", "free_energy_at_25_C_kJ_per_mol": {"ωB97M-V": 146.2, "PBE0-D3(BJ)": 143.9, "r²SCAN-D4": 127.7, "LC-ωPBE-D3(BJ)": 163.2, "ωB97M-V in C-PCM": 143.7}, "energy_without_thermal_terms_by_ωB97M-V_kJ_per_mol": 67.4, "centre": "Ge2", "centre's_charge": 1.92, "centre's_neighbours": [{"atoms": "Ge2–Si5", "group": "SiH₃, which leaves", "length_ang": 4.696, "bond_order": 0, "charge": -0.27}, {"atoms": "Ge2–O1", "group": "OH", "length_ang": 1.79, "bond_order": 0.72, "charge": -0.81, "hydrogen_bonds_accepted": 1, "angle_from_the_leaving_atom": 44}, {"atoms": "Ge2–F3", "group": "F", "length_ang": 1.833, "bond_order": 0.51, "charge": -0.6, "hydrogen_bonds_accepted": 1, "angle_from_the_leaving_atom": 128}, {"atoms": "Ge2–F4", "group": "F", "length_ang": 1.811, "bond_order": 0.55, "charge": -0.62, "hydrogen_bonds_accepted": 0, "angle_from_the_leaving_atom": 55}, {"atoms": "Ge2–F6", "group": "F", "length_ang": 1.772, "bond_order": 0.61, "charge": -0.58, "hydrogen_bonds_accepted": 0, "angle_from_the_leaving_atom": 97}, {"atoms": "Ge2–F7", "group": "F", "length_ang": 1.771, "bond_order": 0.61, "charge": -0.58, "hydrogen_bonds_accepted": 0, "angle_from_the_leaving_atom": 131}]}, {"point": "saddle 5", "what": "Between the two ends of its descents, H11 moves from O8 to Si5.", "unstable_mode_per_cm": "526i", "that_mode_mostly_changes": ["Si5–H11", "O8–H11"], "free_energy_at_25_C_kJ_per_mol": {"ωB97M-V": 164.4, "PBE0-D3(BJ)": 162.1, "r²SCAN-D4": 136.2, "LC-ωPBE-D3(BJ)": 181.9, "ωB97M-V in C-PCM": 160.3}, "energy_without_thermal_terms_by_ωB97M-V_kJ_per_mol": 90.9, "centre": "Ge2", "centre's_charge": 1.81, "centre's_neighbours": [{"atoms": "Ge2–Si5", "group": "SiH₃, which leaves", "length_ang": 3.326, "bond_order": 0.1, "charge": 0.08}, {"atoms": "Ge2–O1", "group": "OH", "length_ang": 1.825, "bond_order": 0.68, "charge": -0.91, "hydrogen_bonds_accepted": 0, "angle_from_the_leaving_atom": 95}, {"atoms": "Ge2–F3", "group": "F", "length_ang": 1.851, "bond_order": 0.49, "charge": -0.59, "hydrogen_bonds_accepted": 1, "angle_from_the_leaving_atom": 77}, {"atoms": "Ge2–F4", "group": "F", "length_ang": 1.824, "bond_order": 0.53, "charge": -0.63, "hydrogen_bonds_accepted": 0, "angle_from_the_leaving_atom": 93}, {"atoms": "Ge2–F6", "group": "F", "length_ang": 1.835, "bond_order": 0.5, "charge": -0.6, "hydrogen_bonds_accepted": 1, "angle_from_the_leaving_atom": 78}, {"atoms": "Ge2–F7", "group": "F", "length_ang": 1.802, "bond_order": 0.56, "charge": -0.62, "hydrogen_bonds_accepted": 0, "angle_from_the_leaving_atom": 165}], "other_changing_bonds": [{"atoms": "Si5–H11", "length_ang": 1.95, "bond_order": 0.41}, {"atoms": "O8–H11", "length_ang": 1.133, "bond_order": 0.5}]}, "the products' complex"], "barrier_at_25_C_kJ_per_mol": {"ωB97M-V": 165.0, "PBE0-D3(BJ)": 164.5, "r²SCAN-D4": 149.2, "LC-ωPBE-D3(BJ)": 184.8, "ωB97M-V in C-PCM": 166.7}}, "net_reaction": {"about": "That bond's reaction with the neutral reagent, between separate molecules in the continuum with no explicit water, each at 1 mol/L but for water, which is pure. Against eight measured equilibria, ωB97M-V's net reactions are 28 kJ/mol (109%) too favourable for the four in which HF replaces a borate's OH, and 6 (47%) off on average for the rest. Against the NBS tables (Wagman et al., J. Phys. Chem. Ref. Data 11, Suppl. 2, 1982), ωB97M-V in SMD hydrates a lone HF 14 kJ/mol (43%) too weakly, and a water 4 kJ/mol (16%) too strongly, which by itself makes the side with HF too high.", "smiles": "F + [OH][Ge]([F])([F])[SiH3] >> [OH][Ge]([F])([F])[F] + [SiH4]", "free_energy_at_25_C_kJ_per_mol": {"ωB97M-V": -13.9, "PBE0-D3(BJ)": -1.9, "r²SCAN-D4": -16.9, "LC-ωPBE-D3(BJ)": -9.3, "CCSD(T)": -9.1, "ωB97M-V in C-PCM": -11.9}, "energy_without_thermal_terms_by_ωB97M-V_kJ_per_mol": -7.0}, "other_saddles_or_held_points": {"about": "These are the structures' own B3LYP-D4 energies, with no thermal terms, above the reactants' complex. None is on the paths above.", "list": [{"between": ["an adduct", "a side reaction's product"], "is_a_saddle": true, "energy_kJ_per_mol": 91.3, "changing_bonds_ang": ["Ge–F 2.07", "F–H 1.48", "O–H 1.02", "O–H 1.20", "O–H 1.22"]}, {"between": ["the reactants' complex", "an adduct"], "is_a_saddle": true, "energy_kJ_per_mol": 129.6, "changing_bonds_ang": ["Ge–F 2.34", "F–H 1.12", "O–H 1.23"]}, {"between": ["the products' complex", "intermediate 1"], "is_a_saddle": true, "energy_kJ_per_mol": 172.3, "changing_bonds_ang": ["Ge–Si 3.20", "Ge–F 1.88", "Si–H 1.98", "O–H 1.13"]}]}, "starts_in_the_search": 7247, "series": ["Ge–SiH₃, with OH or F on the centre, in which what changes is the number of F groups on the centre", "Ge(OH)F₂–SiH₃ with each etchant"], "structures_ang": {"the separate cluster": ["O -1.035 1.188 -1.608", "Ge 0.016 -0.058 -0.899", "F -0.536 -1.577 -1.648", "F 1.486 0.200 -1.857", "Si 0.407 -0.277 1.462", "H -1.753 1.467 -1.014", "H 0.933 1.030 1.906", "H -0.906 -0.601 2.056", "H 1.389 -1.372 1.602"], "the reactants' complex": ["O -0.003 0.986 -0.918", "Ge -1.459 0.514 -0.016", "F -2.078 2.187 0.230", "F -0.995 0.275 1.702", "Si -3.261 -0.840 -0.806", "F 1.464 -1.075 -1.712", "F 3.494 -0.468 -0.776", "O -0.476 -1.864 -0.109", "O 2.383 1.855 0.320", "O 1.495 1.081 2.851", "H 0.511 0.222 -1.290", "H -4.420 0.052 -1.039", "H -3.544 -1.829 0.255", "H -2.801 -1.468 -2.062", "H 0.325 -1.748 -0.677", "H -0.136 -2.075 0.775", "H 2.911 1.102 -0.018", "H 0.611 0.773 2.585", "H 1.502 1.706 -0.087", "H 1.891 1.378 2.000", "H 2.585 -0.765 -1.207"], "held point 1": ["O 1.851 -0.133 -0.656", "Ge 1.481 1.577 -0.377", "F 1.450 2.321 -1.997", "F 3.070 2.148 0.188", "Si -0.299 2.341 1.041", "F -1.666 0.777 -1.270", "F -2.880 -0.521 0.173", "O -0.121 -1.284 -1.988", "O -1.104 -2.612 0.279", "O 1.131 -1.606 1.640", "H 1.140 -0.596 -1.204", "H -0.975 1.146 1.578", "H 0.385 3.099 2.114", "H -1.167 3.221 0.236", "H -2.308 0.125 -0.516", "H -0.440 -1.903 -1.290", "H -0.719 -0.506 -1.878", "H -0.354 -2.301 0.836", "H -1.784 -1.908 0.352", "H 1.509 -1.113 0.878", "H 1.797 -2.274 1.863"], "intermediate 1": ["O 0.977 0.911 -0.529", "Ge -0.595 0.146 -1.014", "F -1.477 1.418 0.090", "F -1.066 -1.107 0.182", "Si -1.889 0.568 -2.979", "F 0.389 -1.226 -1.934", "F 1.763 -1.808 2.286", "O 1.405 0.550 2.131", "O -1.144 1.234 2.750", "O 2.086 -2.708 -0.354", "H 1.708 0.472 -0.995", "H -2.624 -0.680 -3.293", "H -2.830 1.688 -2.751", "H -0.940 0.894 -4.069", "H 1.593 -0.778 2.238", "H 0.509 0.794 2.487", "H 1.324 0.731 1.158", "H -1.240 2.114 3.146", "H -1.359 1.356 1.796", "H 1.466 -2.185 -0.904", "H 1.946 -2.386 0.558"], "saddle 1": ["O -1.252 -2.710 -0.910", "Ge -1.163 -0.920 -0.446", "F -3.016 -0.810 -0.142", "F 0.766 -1.054 -0.465", "Si -1.145 0.381 -2.452", "F -0.993 -1.247 1.365", "F -1.032 1.166 0.342", "O 0.973 1.749 1.502", "O 0.808 -0.296 3.103", "O 2.586 0.839 -0.319", "H -2.179 -2.995 -0.892", "H -1.175 -0.506 -3.649", "H -2.331 1.273 -2.515", "H 0.086 1.208 -2.526", "H 2.588 1.370 -1.131", "H 1.020 1.017 2.203", "H 0.175 -0.751 2.499", "H 1.598 -0.857 3.119", "H 1.946 0.102 -0.488", "H 0.048 1.529 0.980", "H 1.691 1.513 0.823"], "intermediate 2": ["O -0.573 -3.012 -0.140", "Ge -0.937 -1.183 0.047", "F -2.426 -1.457 1.145", "F 0.788 -0.733 -0.867", "Si -2.091 -0.839 -2.035", "F 0.111 -1.189 1.609", "F -1.112 0.723 0.436", "O 2.176 0.296 2.338", "O 0.333 2.821 -0.105", "O 2.235 1.113 -0.090", "H -0.096 -3.340 0.638", "H -1.899 -1.983 -2.970", "H -3.556 -0.676 -1.824", "H -1.593 0.387 -2.712", "H 1.577 1.901 -0.136", "H 1.375 -0.261 2.169", "H -0.313 2.083 0.061", "H 0.111 3.172 -0.982", "H 1.683 0.326 -0.467", "H 1.894 0.971 2.976", "H 2.312 0.880 0.908"], "saddle 2": ["O 1.710 -0.901 -0.086", "Ge 1.930 0.870 -0.434", "F 2.801 1.148 1.138", "F 1.603 2.637 -0.550", "Si -0.282 1.179 1.882", "F 0.843 0.654 -1.909", "F 3.421 0.862 -1.419", "O -1.529 1.041 -0.931", "O -0.365 -2.621 -0.521", "O -2.668 -1.263 -0.794", "H 2.073 -1.110 0.789", "H -1.681 1.176 2.455", "H 0.303 2.418 2.497", "H 0.362 0.059 2.648", "H -2.035 0.148 -0.885", "H -0.909 1.096 0.060", "H 0.375 -1.974 -0.402", "H -1.852 -1.825 -0.677", "H -3.175 -1.366 0.026", "H -0.132 -3.132 -1.310", "H -0.792 0.905 -1.576"], "the products' complex": ["O -0.199 -0.024 1.764", "Ge 0.274 1.679 1.925", "F -0.061 2.583 3.422", "F -1.295 2.312 1.241", "Si 0.719 0.907 -2.264", "F 1.882 1.192 2.623", "F 1.140 2.551 0.638", "O -2.364 -0.718 0.300", "O -0.767 -2.428 -1.137", "O 1.366 -1.885 0.513", "H -2.648 -0.008 -0.295", "H 1.043 2.301 -2.655", "H -0.521 0.888 -1.457", "H 0.515 0.098 -3.493", "H 1.845 0.333 -1.489", "H -1.869 -1.353 -0.277", "H -1.002 -3.364 -1.047", "H 2.053 -1.422 0.009", "H 0.889 -1.171 1.003", "H -1.049 -0.157 1.262", "H 0.048 -2.311 -0.587"], "saddle 3": ["O -0.436 1.855 0.499", "Ge 1.255 1.096 0.226", "F 1.563 1.404 2.045", "F 0.633 0.842 -1.609", "Si 3.065 -0.419 -0.133", "F 2.018 2.714 -0.245", "F 0.313 -0.813 0.864", "O -1.856 0.097 1.562", "O -0.841 -1.435 -1.503", "O -3.247 -0.731 -0.448", "H -1.414 0.963 1.170", "H 2.643 -1.516 -1.038", "H 4.214 0.289 -0.760", "H 3.521 -0.997 1.156", "H -3.781 -1.525 -0.290", "H -2.508 -0.225 0.841", "H -0.431 -1.488 -0.611", "H -0.426 -0.608 -1.829", "H -2.443 -1.043 -0.947", "H -0.818 2.030 -0.377", "H -1.025 -0.490 1.428"], "intermediate 3": ["O -0.354 -0.862 -0.176", "Ge 0.054 1.286 -0.325", "F 0.348 3.104 -0.238", "F 1.680 0.913 0.587", "Si 0.929 0.808 -2.505", "F -1.714 1.539 -1.024", "F -0.727 1.319 1.315", "O -2.866 -0.859 -1.268", "O -0.251 -1.805 2.339", "O 1.741 -0.084 3.062", "H -2.896 -1.149 -2.192", "H -0.039 -0.032 -3.253", "H 2.221 0.082 -2.403", "H 1.147 2.071 -3.256", "H 1.779 0.328 2.166", "H 0.501 -1.264 2.694", "H -0.343 -1.225 0.756", "H -2.629 0.095 -1.305", "H 2.613 -0.484 3.196", "H -1.253 -1.055 -0.541", "H 0.058 -2.723 2.369"], "saddle 4": ["O 0.487 -0.480 -0.846", "Ge -1.009 0.521 -0.967", "F -1.412 0.306 0.824", "F -0.804 0.787 -2.754", "Si -1.436 -3.051 -1.309", "F -2.750 0.298 -1.267", "F -0.620 2.237 -0.649", "O 2.093 0.305 0.993", "O 0.349 0.161 2.867", "O 1.957 2.785 0.315", "H 0.119 -1.425 -0.932", "H -2.219 -3.143 -2.611", "H -0.849 -4.456 -1.316", "H -2.587 -3.307 -0.347", "H 1.072 2.762 -0.101", "H 1.495 0.260 1.827", "H 0.300 0.947 3.434", "H -0.401 0.245 2.235", "H 2.143 1.299 0.744", "H 1.506 -0.102 0.253", "H 2.567 3.051 -0.392"], "intermediate 4": ["O 0.537 0.634 -1.152", "Ge -0.600 2.008 -1.000", "F 0.671 2.943 -0.067", "F -1.921 1.164 -1.907", "Si -0.961 -2.649 -1.483", "F -1.674 2.170 0.400", "F -0.615 3.311 -2.199", "O 1.548 -0.231 1.100", "O 1.238 1.958 2.421", "O -0.077 -2.087 1.643", "H 0.124 -0.138 -1.601", "H -0.447 -3.814 -2.323", "H -2.372 -2.603 -2.061", "H -0.388 -1.549 -2.392", "H -0.406 -2.340 0.711", "H 1.421 0.572 1.722", "H 0.458 1.973 2.998", "H 0.984 2.479 1.628", "H 0.362 -2.885 1.980", "H 1.216 0.086 0.197", "H 0.900 -1.001 1.385"], "saddle 5": ["O -0.635 0.340 3.341", "Ge 0.660 0.411 2.058", "F 1.778 0.543 0.588", "F 1.235 2.067 2.564", "Si -1.349 1.654 -0.283", "F -0.023 -1.114 1.300", "F 1.942 -0.474 2.963", "O 1.066 0.841 -1.945", "O -0.924 -2.382 -0.930", "O 0.589 -1.460 -2.960", "H 0.070 1.201 -1.541", "H -2.545 0.813 0.083", "H -1.801 3.011 0.199", "H -0.533 1.333 1.027", "H 0.009 -1.865 -2.259", "H 1.540 0.660 -1.093", "H -0.819 -3.326 -0.736", "H 0.889 -0.075 -2.388", "H 0.034 -1.395 -3.753", "H -0.582 1.137 3.891", "H -0.603 -1.920 -0.126"]}, "run_times": ["search by a learned potential (OrbMol-v2) plus a model of solvation, 2 runs (12 to 21 atoms): 333 to 1,172 s each on 16 vCPUs (AMD EPYC).", "convergence of saddles, with the descents to their ends, by B3LYP-D4 in C-PCM water, in PySCF, 12 runs (21 atoms): 62 to 948 s each on 8 vCPUs (AMD EPYC, Intel Xeon).", "relaxation of the lowest candidates by B3LYP-D4 in C-PCM water, in PySCF, 6 runs (21 atoms): 184 to 479 s each on 8 vCPUs (AMD EPYC).", "vibrations by B3LYP-D4 in C-PCM water, in PySCF, 12 runs (21 atoms): 373 to 563 s each on 16 vCPUs (AMD EPYC, Intel Xeon).", "def2-TZVPD single points in PySCF, in four functionals in SMD water, and in ωB97M-V also in C-PCM and a vacuum, 18 runs (2 to 21 atoms): 11 to 803 s each on 4 vCPUs (AMD EPYC, Intel Xeon).", "search by a learned potential (OrbMol-v2) plus a model of solvation, 4 runs (2 to 9 atoms): 11 to 177 s each on 4 vCPUs (AMD EPYC).", "relaxation of the lowest candidates by B3LYP-D4 in C-PCM water, in PySCF, 5 runs (2 to 12 atoms): 12 to 105 s each on 4 vCPUs (AMD EPYC).", "vibrations by B3LYP-D4 in C-PCM water, in PySCF, 5 runs (2 to 12 atoms): 7 to 189 s each on 4 vCPUs (AMD EPYC, Intel Xeon)."]}